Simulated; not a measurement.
{"reaction": "[TaH5]2 → 2 TaH5", "what": "Splitting the dimer of tantalum pentahydride, in the gas", "about": "Each species is calculated as one uncharged molecule in vacuum, in its lowest form found, whatever its form in a real solid, liquid or vapour. Molecules are chosen to fill series, and some have never been made.", "series": ["Splitting the dimer of MH5, in the gas", "Splitting the dimer of TaZ5, in the gas"], "method": {"program": "The DFT code, in Gaussian basis sets, with all electrons and scalar relativity (X2C).", "structures": "Shapes, conformers and spins were searched with the learned potential OrbMol-v2. The lowest few of each spin were then relaxed in PBE0-D3(BJ), which also gave the harmonic vibrations. That used x2c-TZVPPall on C and H, and the energies' basis on other atoms.", "energies": "Single points on those structures, each with a search for lower electronic states, in x2c-TZVPPall (quadruple zeta from K on) with added diffuse functions, and with no counterpoise correction. Open shells are unrestricted, and so is a singlet where that lowers it. Each species has the spin that is lowest in ωB97M-V, which is the main method. ωB97M(2) is a double hybrid.", "CCSD(T)": "On restricted Hartree–Fock orbitals, in x2c-TZVPPall, plus MP2's change on going to x2c-QZVPPall with added diffuse functions. Hf to Hg instead have cc-pwCVTZ-PP and cc-pwCVQZ-PP, with core potentials. The valence is correlated, with any shells just under it, and the rest is frozen. It isn't extrapolated to a complete basis.", "thermal_terms": "An ideal gas at 1 bar, of rigid rotors with PBE0-D3(BJ)'s unscaled harmonic vibrations. The entropy of modes under about 100 cm⁻¹ is damped by Grimme's formula. Only one conformer counts, so entropies and free energies of floppy molecules are rough. All the methods share these terms, and the spin–orbit shift.", "charges_and_bond_orders": "Intrinsic charges and spin populations come from the DFT code's own form of intrinsic atomic orbitals, and bond orders are Wiberg–Mayer indices in similar orbitals.", "spin_orbit_coupling": "Its shift is that of self-consistent two-component PBE0, in a triple-zeta basis with spin–orbit core potentials on heavy atoms. A light degenerate radical has its first-order lowering instead, and a free F, Cl or Br atom has its hydride's shift plus that lowering (an atom's from the DFT code's built-in PBE atom)."}, "check_against_measurements": "This reaction counts as unchecked, as the check had too few cases like it. On 20 measured enthalpies of splitting dimers (halides of Li, Na, K, Al, Ga, In, Sn and Fe, and Al2Me6), ωB97M-V is off by a mean of 5 kJ/mol (3.1%), and passes the marks that were set beforehand.", "check_of_the_search": "Of 139 random reactions that were searched again, with 2.5 times the effort and other random starts, 0 of 263 species and 2 of 32 saddles came out over 4 kJ/mol lower. The largest fall in a barrier was 41 kJ/mol (13%). The reaction enthalpies moved by a mean of 0.1 kJ/mol (0.04%). That leaves out 1 whose repeat hadn't ended.", "products_less_reactants": {"enthalpy_at_298_K_kJ_per_mol": {"ωB97M-V": 283.6, "PBE0-D3(BJ)": 304.2, "r²SCAN-D4": 298.1, "ωB97M(2)": 315.6, "CCSD(T)": 308.1}, "agreement": "The 5 values agree on its sign. They span 32 kJ/mol, or 11% of ωB97M-V's.", "its_parts_kJ_per_mol": {"ωB97M-V electronic energy": 301.9, "spin–orbit shift": -0.9, "PBE0-D3(BJ) zero-point energy": -24.2, "heating to 298 K": 6.8}, "PBE0-D3(BJ)_entropy_at_298_K_J_per_mol_K": 173, "ωB97M-V_Gibbs_energy_at_1_bar_kJ_per_mol": {"298 K": 232, "500 K": 197, "700 K": 161}, "D3(BJ)_dispersion's_part_of_PBE0's_value_kJ_per_mol": 11.7}, "ceilings_on_the_rate": {"method": "A rough ceiling, as no path was searched: the equilibrium constant, times the rate at which the two products would rejoin if every collision of hard spheres 5 Å across did so, and at most kT/h. A barrier to rejoining, a change of spin or the need to line up makes the real rate lower, perhaps by powers of ten. It's the forward rate alone, in the high-pressure limit, so a small molecule at a reactor's pressure can be far slower, and a surface far faster. The rates aren't checked against measurements, and an error of 10 kJ/mol changes one 8-fold at 300 °C. The methods share their entropies, whose error can be tenfold too, and isn't in the spread.", "200 °C": {"log10_of_the_rate_per_s": {"ωB97M-V": -12.9, "PBE0-D3(BJ)": -15.2, "r²SCAN-D4": -14.5, "ωB97M(2)": -16.5, "CCSD(T)": -15.6}, "spread_across_methods_in_powers_of_ten": 3.5, "in_ωB97M-V": {"set_by": "the products' parting", "ΔH_kJ_per_mol": 284, "log10_of_the_prefactor_of_exp(−ΔH/RT)_per_s": 18.5}}, "300 °C": {"log10_of_the_rate_per_s": {"ωB97M-V": -7.5, "PBE0-D3(BJ)": -9.4, "r²SCAN-D4": -8.8, "ωB97M(2)": -10.4, "CCSD(T)": -9.7}, "spread_across_methods_in_powers_of_ten": 2.9, "in_ωB97M-V": {"set_by": "the products' parting", "ΔH_kJ_per_mol": 284, "log10_of_the_prefactor_of_exp(−ΔH/RT)_per_s": 18.4}}, "400 °C": {"log10_of_the_rate_per_s": {"ωB97M-V": -3.6, "PBE0-D3(BJ)": -5.2, "r²SCAN-D4": -4.8, "ωB97M(2)": -6.1, "CCSD(T)": -5.5}, "spread_across_methods_in_powers_of_ten": 2.5, "in_ωB97M-V": {"set_by": "the products' parting", "ΔH_kJ_per_mol": 284, "log10_of_the_prefactor_of_exp(−ΔH/RT)_per_s": 18.4}}}, "species": [{"species": "[TaH5]2", "name": "tantalum pentahydride dimer", "formula": "H10Ta2", "spin": "singlet", "starts_relaxed": {"by the learned potential": 56, "by DFT, until clearly higher": 3}, "in_PBE0-D3(BJ)": {"bonds_to_the_centre": [{"ligand": "H", "count": 5, "distances_Å": {"Ta–H": 1.755}, "bond_order": 0.9, "relaxed_force_constant_N_per_m": 210, "ligand's_intrinsic_charge_e": -0.22}, {"ligand": "H", "count": 2, "binds": "bridging", "distances_Å": {"Ta–H": [1.816, 1.922]}, "sum_of_those_bonds'_orders": 0.83, "ligand's_intrinsic_charge_e": -0.14}, {"ligand": "H", "count": 1, "binds": "bridging", "distances_Å": {"Ta–H": [1.819, 1.878]}, "sum_of_those_bonds'_orders": 0.86, "ligand's_intrinsic_charge_e": -0.12}, {"ligand": "H", "count": 1, "distances_Å": {"Ta–H": 1.813}, "bond_order": 0.68, "relaxed_force_constant_N_per_m": 151, "ligand's_intrinsic_charge_e": -0.34}, {"ligand": "H", "count": 1, "distances_Å": {"Ta–H": 1.766}, "bond_order": 0.89, "relaxed_force_constant_N_per_m": 182, "ligand's_intrinsic_charge_e": -0.23}], "angles_degrees": {"H–Ta–H": [67, 68, 70, 110, 112, 122, 123]}, "distance_between_the_centres_Å": 2.872, "bond_order_between_the_centres": 0.59, "centre's_charge_e": {"intrinsic": 1.05, "Bader": 2.17}, "dipole_moment_D": 4.07, "highest_filled_level_eV": -7.88, "orbital_gap_eV": 4.75, "zero_point_energy_kJ_per_mol": 190.9, "entropy_at_298_K_J_per_mol_K": 349, "strongest_harmonic_infrared_bands_[cm⁻¹,km/mol]": [[1716, 928], [1779, 199], [1853, 223], [1869, 183], [1895, 483]], "atoms_Å": "Ta 0.000 0.000 0.000; H 0.712 1.046 1.216; H -1.197 1.164 0.715; H -1.613 -0.811 0.200; H 0.139 -1.674 0.506; H 0.709 0.264 -1.583; Ta -2.789 0.647 -0.231; H -2.952 -0.600 -1.450; H -1.204 0.576 -1.236; H -2.347 2.277 -0.699; H -4.432 1.146 -0.814; H -3.071 0.263 1.470"}}, {"species": "TaH5", "name": "tantalum pentahydride", "formula": "H5Ta", "spin": "singlet", "starts_relaxed": {"by the learned potential": 16, "by DFT, until clearly higher": 3}, "in_PBE0-D3(BJ)": {"bonds_to_the_centre": [{"ligand": "H", "count": 4, "distances_Å": {"Ta–H": 1.743}, "bond_order": 0.9, "relaxed_force_constant_N_per_m": 184, "ligand's_intrinsic_charge_e": -0.21}, {"ligand": "H", "count": 1, "distances_Å": {"Ta–H": 1.78}, "bond_order": 0.91, "relaxed_force_constant_N_per_m": 198, "ligand's_intrinsic_charge_e": -0.31}], "angles_degrees": {"H–Ta–H": [77, 118, 124]}, "centre's_charge_e": {"intrinsic": 1.16, "Bader": 2.18}, "dipole_moment_D": 1.72, "highest_filled_level_eV": -8.74, "orbital_gap_eV": 5.83, "zero_point_energy_kJ_per_mol": 83.4, "entropy_at_298_K_J_per_mol_K": 261, "strongest_harmonic_infrared_bands_[cm⁻¹,km/mol]": [[214, 36], [751, 116], [1840, 374], [1911, 633], [1960, 53]], "atoms_Å": "Ta 0.000 0.000 0.000; H 1.300 0.725 0.906; H -0.480 0.501 -1.599; H -0.580 1.622 0.271; H -0.894 -1.341 0.756; H 1.399 -0.394 -0.963"}}], "notes_on_the_results": {"remarks": ["The dimer is bridged by 3 H."]}, "run_times": ["search over shapes, conformers and spins, with the learned potential OrbMol-v2, 2 runs (6 to 12 atoms): 26 to 92 s each on 4 vCPUs (AMD EPYC).", "PBE0-D3(BJ) relaxations and vibrations, in the DFT code (12 atoms): 583 s on 8 vCPUs (AMD EPYC).", "single points in four functionals, with PBE0's charges and bond orders, in the DFT code (12 atoms): 133 s on 8 vCPUs (AMD EPYC).", "PBE0-D3(BJ) relaxations and vibrations, in the DFT code (6 atoms): 161 s on 4 vCPUs (AMD EPYC).", "single points in four functionals, with PBE0's charges and bond orders, in the DFT code (6 atoms): 65 s on 4 vCPUs (AMD EPYC).", "PBE0 single points without and with spin–orbit coupling, in the DFT code, 2 runs (6 to 12 atoms): 8 to 14 s each on 4 vCPUs (AMD EPYC).", "CCSD(T) in a triple-zeta basis, and MP2 in a quadruple-zeta one, in the DFT code (12 atoms): 53 s on 16 vCPUs (AMD EPYC).", "CCSD(T) in a triple-zeta basis, and MP2 in a quadruple-zeta one, in the DFT code (6 atoms): 12 s on 8 vCPUs (AMD EPYC)."]}